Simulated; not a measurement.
{"formula": "Y4Mg3Al", "space_group": "R-3m", "property": "Bader charges", "method": {"name": "r²SCAN, with Bader's analysis of the density", "program": "our DFT code", "known_error": "In our tests on over 100 crystals, our DFT code's and VASP's mean charges of an element differed by 0.01 e in the median, and by about 0.3 e at most, in perchlorates, where our DFT code's match a calculation with all the electrons."}, "notes": ["Sites are numbered by element in the order of the structure's list, and are given only where an element's atoms differ by 0.05 e or more.", "A Bader charge is not an oxidation state: in a salt it's usually smaller, and in an alloy it also counts how the atoms share the space.", "Our own script averages the atoms' charges, and gives any maximum of the density on a bond between two like atoms of a non-metal or metalloid to those atoms.", "Electrons between the atoms, as in an electride, count as an atom's unless the density has a maximum there."], "structure": {"cell": {"a": 5.306, "c": 26.021}, "sites": [["Y", "6c", 0, 0, 0.1285], ["Y", "6c", 0, 0, 0.3788], ["Mg", "3a", 0, 0, 0], ["Mg", "6c", 0, 0, 0.2535], ["Al", "3b", 0, 0, 0.5]], "relaxed_in": "r²SCAN", "starting_structure": "a calculated one from the Alexandria database"}, "values": {"mean_charges_e": {"Y": 1.13, "Mg": -0.66, "Al": -2.56}, "charges_of_unlike_sites_e": {"Y1": 1.2, "Y2": 1.06, "Mg1": -0.73, "Mg2": -0.62}, "mean_basin_volumes_Å3": {"Y": 21.7, "Mg": 27.3, "Al": 42.6}}, "ground_state": {"method": "r²SCAN", "program": "our DFT code", "energy_above_hull_meV_per_atom": 3, "magnetic_order": "none"}, "run_times": {"this_property": ["Our DFT code, r²SCAN single point with Bader charges (8 atoms, 500 k-points): 19 s on 4 vCPUs (AMD EPYC)."]}}